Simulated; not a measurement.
{"formula": "InRhO3", "space_group": "Pnma", "property": "electric field gradients and quadrupole couplings", "method": {"name": "r²SCAN", "program": "dft", "known_error": "In our tests on 74 crystals, 83 quadrupole couplings of various elements lay typically 10% from the measured ones, and within 25% four times in five, though small ones can be far off."}, "notes": ["The gradients are for atoms at rest. Vzz is the tensor's principal value of largest size. A coupling is the size of eQVzz/h, for the isotope's tabulated quadrupole moment Q (Stone, IAEA, INDC(NDS)-0833, 2021). A site's number counts its element's sites in the structure's order.", "Spin–orbit coupling is left out, which can move the gradients at and beside In. In our tests it moved some heavy elements' by next to nothing, and Bi's in Bi₂Se₃ by over half.", "The remaining notes are on the crystal's structure and ground state.", "A real form can lie above another if it is made at high pressure or temperature. DFT can also misrank two forms, as r²SCAN puts rutile above anatase, and hcp Co above bcc.", "The gap of an oxide of Zn, Cd, In or tetravalent Sn in r²SCAN is often half the real one."], "caution": "Some of these results are doubtful; see the notes after them.", "values": {"sites": {"In": {"Vzz_1e21_V_per_m2": -9.79, "asymmetry": 0.63, "Vzz_axis": "towards a neighbouring O", "isotope": "115In", "quadrupole_coupling_size_MHz": 183, "highest_NQR_line_MHz": 29.5}, "Rh": {"Vzz_1e21_V_per_m2": 7.27, "asymmetry": 0.5}, "O1": {"Vzz_1e21_V_per_m2": 6.28, "asymmetry": 0.78, "isotope": "17O", "quadrupole_coupling_size_MHz": 3.89, "highest_NQR_line_MHz": 1.07}, "O2": {"Vzz_1e21_V_per_m2": 7.39, "asymmetry": 0.91, "isotope": "17O", "quadrupole_coupling_size_MHz": 4.57, "highest_NQR_line_MHz": 1.23}}}, "structure": {"cell": {"a": 5.435, "b": 7.729, "c": 5.255}, "sites": [["In", "4c", 0.0646, 0.25, 0.4744], ["Rh", "4a", 0, 0, 0], ["O", "4c", 0.431, 0.25, 0.6374], ["O", "8d", 0.1983, 0.5775, 0.695]], "relaxed_in": "r²SCAN", "starting_structure": "a calculated one from the Materials Project"}, "ground_state": {"method": "r²SCAN", "program": "dft", "energy_above_hull_meV_per_atom": 47, "magnetic_order": "none"}, "notes_on_the_results": {"notes": ["By Löwdin's projections, In's p orbital along the axis of Vzz holds 0.41 electrons, and the two across it 0.39 each on average. These counts move charge from anions to cations, so they compare only between sites with like neighbours, and to about 0.03 electron. In our tests an imbalance of under 0.2 electron followed the gradient poorly.", "Where the asymmetry is near 1, Vzz's sign and axis say little.", "The remaining notes are on the crystal's structure and ground state.", "Another structure of this formula, one from the Materials Project in space group P2_1/c, lies 30 meV per atom below the crystal."]}, "run_times": {"this_property": ["r²SCAN single point with electric field gradients (20 atoms, 200 k-points): 19 s on 4 vCPUs (AMD EPYC).", "r²SCAN single point (20 atoms, 200 k-points): 29 s on 4 vCPUs (AMD EPYC).", "Together these used 3.2 vCPU-minutes."]}}